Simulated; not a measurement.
{"film": "Ir", "face": "Ir(111)", "precursor": "IrF6", "co_reactants": ["HCHO"], "about": "A calculated cycle of thermal atomic layer deposition (ALD), in growth on one face of the film itself, so it says nothing of nucleation on another material. Its values are calculated, and use a measurement only where they say so. The precursor and the process may never have been tried, and volatility wasn't calculated. * marks an adsorbed species, (g) a gas and (s) a solid. Formulas show which atoms are joined, and no multiple bonds.", "caveat": "In rev-vdW-DF2's tests of this slab with Cl, CO and an adatom, a finer k-mesh than the energies' moved an energy of adsorption by up to 0.02 eV (1.0%), a wider cell (where the site was the same) by 0.05 eV (2.3%), and more held layers by 0.06 eV (2.9%), where the percentages are of those energies' mean size.", "series": ["Thermal ALD on Ir(111) with HCHO, in which the metal's precursor changes", "Thermal ALD on Ir(111) from IrF6, in which the co-reactant changes", "Thermal ALD from IrF6 and HCHO, in which the film or its face changes"], "conditions": "IrF6 at 10 Pa for 2 s, then HCHO at 100 Pa for 10 s, each followed by 5 s in vacuum.", "method": {"slab": "The slab was cut from the crystal at rev-vdW-DF2's lattice (a = 3.859 Å), and is 11.1 Å thick, with its lowest 67% of atoms held.", "dft": "Plane-wave PAW DFT in our DFT code. Each adsorbed fragment and each step was calculated alone on a slab about 11 to 14 Å wide. Learned potentials proposed poses and paths, and rev-vdW-DF2 gave the structures and the adsorbates' harmonic vibrations. r²SCAN+rVV10, optB88-vdW and RPBE are single points on those. optB88-vdW is close kin to rev-vdW-DF2, so their agreement shows little. RPBE has no dispersion, and can leave a molecule unbound on those structures, which acts as a false barrier to its landing, so its kinetics means little for bulky precursors.", "network": "The steps were listed by rule: the loss of each ligand, the scissions of small fragments, chosen transfers of H and of ligands, and the ways to volatile products. A step outside that list may be faster. A metal complex or silane that any of our cycles doses is taken only in the pose in which it lands, even where a step makes it on the face. Some have a form that is lower by 0.2 to about 2 eV, so such a step can be far too slow. No step here joins C* to C2*, which can matter. ", "rates": "Harmonic transition-state theory, on the adsorbates' own modes less a saddle's lowest, with those under 50 cm⁻¹ raised to that, and ideal gases with their full entropy. There's no tunnelling, and equivalent paths count once. Diffusion and a molecule's landing in its adsorbed state are assumed to have no barrier. An atom joins or leaves a solid, with no barrier, as a bare adatom. On a flat face a lone one usually lies well above the solid, so the last ligand may leave more easily at a real step or island. A metal atom can also do so with one of the face's O, as at a kink, and in a further run with one halogen. Either can give etching, which may or may not be real. Where DFT's layers of a compound film's own elements, or of Al or Zn, gather into islands, atoms also pass straight between those and the solids, which can speed etching as well as growth, though a step's values are a lone adatom's. Other atoms first have to leave theirs.", "simulation": "Our own mean-field rate equations, with 15 sites a nm² and nothing fitted to measurements, ran from the clean face for up to 100 cycles. Residues can go on building up for thousands, so even a growth that isn't marked as still changing may later fall, or stop. By-products never return, one with a metal, Si or B but no C or H leaves no faster than its vapour pressure in that functional allows (where it isn't also a reactant, and the calculated solids and 100 Pa of O2 can make it up; RPBE's is often many powers of ten above the others', and can give false etching), and the face keeps its structure. In a cycle, residues stay on top and block the face, and a solid that their chemical potentials favour is only noted. The precursor was also run by itself, on the steps that all its cycles on this face share, and once more with its metal's carbides, nitrides, oxides and phosphides free to grow and one atomic layer of the film within reach. Any carbon of its own can also become graphite, with no barrier, in a third such run, and in no other. In those three its own O, and its N except on a nitride, are crowded as its other fragments are. No other solid has a surface of its own, so the model can miss the growth of an oxide that ends a real window. The cycles ended sooner only where they repeated exactly, or were very slow to integrate. Any others are marked as still changing if their deposit varied by over 5% plus 0.005 atoms a nm² in the last 30, unless they swing. A swing's mean can depend on the time steps. Bare foreign adatoms that are under 1e-20 a site name no solid, unless the face also holds islands of them, or bare carbon chains.", "crowding": "A fragment's binding weakens as in DFT's layers of it, or of one with the same two or more atoms other than H, and steeply beyond the densest, which a small cell can make too sharp for a large ligand. Any other, and NH3, is raised by the layer's spreading pressure times its van der Waals footprint, and if it's volatile by at most its binding. Any attraction in DFT's layers is left out, unless single atoms gather into islands. A gas with a calculated vapour pressure counts as volatile above 1e-4 Pa, a sharp switch that can itself start or stop the growth. Only this cycle's own layers lend their curves, so another cycle on this face may crowd the same fragment differently. A molecule that may lie on top of the layer takes almost no room, so one that evaporates slowly can pile up past a layer. A metal complex's saddle is raised as its reactants are, and any other by the mean of its two sides. There are no hydrogen bonds between unlike species, so NH3 and H2O are hindered too much. In 5678 of our rev-vdW-DF2 calculations of a fragment or a saddle in a layer of another, made after this rule was chosen, the mean rise was 0.52 eV, and 0.80 eV by this rule, whose mean error was 0.50 eV (77% of the rises' mean size). 40% of those layers were of O, CO, Cl or F, and 75% on pure metals. A full layer can jam, since a step's products need their whole size in it, which can give a false lack of growth. Growth can be very sensitive to those sizes: making one residue 7% smaller cut one cycle's a hundredfold, and giving fragments that differ only in H their own sizes, in place of one, moved some onsets by over 200 K, in several functionals alike. The model also assumes that H crowds only H, that bare metal atoms crowd only each other, that a co-reactant's own O, N, halogen, Si, B, Al or Zn species crowd only each other (but for O beside a halide or oxide precursor), and that all the rest crowd each other. In DFT's layers those groups do crowd each other. The assumption stands in for a real layer's defects and for reactions on top of it, so the groups' amounts can add up to more than a real face holds. One further run has a single group."}, "checks_against_measurements": ["This model missed our pass mark against published processes (70% of each outcome right, and temperatures within 50 K, better than guessing their median and 75% in order). So did an earlier version, whose cases guided its changes. It ran at its own doses, on flat faces, and is fitted to no case, but wasn't built blind to any. Growth counted, self-limited or not, at any temperature that the paper tried, unless one foreign solid stayed favoured. The figures are rev-vdW-DF2's. Its new cases are too few for a pass. Of 6 processes that grew the metal, it grew it in 3, but all of those are just old cases with one more dose. In 6 that grew an oxide or a nitride, it grew no metal, but nothing else either. For 7 precursors, its temperatures of decomposition were a mean 219 K from the published ones (42% of the absolute temperature; +162 K with its sign), or 120 K (23%; +40 K) if their carbon can become graphite, against 85 K for guessing their median. Many of the published ones are only upper bounds, and one is disputed. On the old cases, which are no test of the changes, it grew the metal in 19 of the 24 that did (RPBE in 4, and rev-vdW-DF2 in 2 if every adsorbate crowds every other), and wrongly in 3 of the 11 that didn't. It was off by 78 K (16%; +58 K) in 18 lowest reported temperatures of growth, against 47 K for guessing, and by 267 K (50%; +255 K) in 8 of decomposition, or 126 K (24%; +37 K) with graphite, against 86 K. Temperatures outside 50 to 650 °C count as those ends, and without graphite 9 of the 15 precursors didn't decompose below 650 °C. Most of the processes that grew the metal burn the ligands of Ru, Rh or Ir, and none confirms the model's growth from a chloride, or of a silicide or an aluminide.", "Against the tabulated enthalpies of 26 whole reactions of 12 precursors (halides, carbonyls and RuO₄), for each molecule of precursor, the mean absolute error was 1.57 eV (47% of the mean size) in rev-vdW-DF2, 1.59 (47%) in r²SCAN+rVV10, 1.94 (57%) in optB88-vdW and 1.76 (52%) in RPBE. Every one was too far uphill in every method, so the methods' spread doesn't show this error. VASP repeated three of them in all but RPBE, and was a further 0.05 to 0.36 eV uphill (2% to 13% of the error). In rev-vdW-DF2, 93 differences between them of over 0.3 eV (5.1 on average) were 15% off, and 95% had the right sign. So rev-vdW-DF2 missed our pass mark (0.5 eV and 15%). For 3 that burn two precursors' ligands, the mean absolute error was 5.53 eV (8.9% of the mean size) in rev-vdW-DF2, 4.46 (7.1%) in r²SCAN+rVV10, 5.67 (9.1%) in optB88-vdW and 4.88 (7.8%) in RPBE. So rev-vdW-DF2 missed our pass mark (the same).", "Against 15 barriers of small molecules on Ru, Rh, Ir and NiAl, derived from measurements (three are those of functionals that match molecular beams, one of them RPBE), the mean absolute error was 0.41 eV (46% of the mean size) in rev-vdW-DF2, 0.50 (55%) in r²SCAN+rVV10, 0.35 (39%) in optB88-vdW and 0.16 (18%) in RPBE. On average rev-vdW-DF2 put the 7 from the gas 0.56 eV (77%) too low, the 5 splittings on the surface 0.29 eV (31%) too low and the 3 recombinations 0.28 eV (22%) too high. In rev-vdW-DF2, 29 differences between them of over 0.2 eV (0.87 on average) were 58% off, and 86% had the right sign. So rev-vdW-DF2 missed our pass mark (0.2 eV and 25%, with differences under 50% off and 85% right in sign). RPBE met it. Trends between faces are barely tested. No measured case had a halogen, a precursor or a large ligand, or was on Mo or a silicide.", "Against 9 binding energies of H, O and small molecules on Ru, Rh and Ir, derived from measurements, the mean absolute error was 0.33 eV (29% of the mean size) in rev-vdW-DF2, 0.49 (43%) in r²SCAN+rVV10, 0.33 (29%) in optB88-vdW and 0.29 (25%) in RPBE. In rev-vdW-DF2, all of them were too strong. RPBE's error is mostly that of NH₃ and two alkanes, which it binds too weakly or not at all. In rev-vdW-DF2, 7 differences between them of over 0.2 eV (0.61 on average) were 25% off, and 100% had the right sign. So rev-vdW-DF2 missed our pass mark (0.2 eV and 25%, with differences under 50% off and 85% right in sign). Trends between faces are barely tested. No measured case had a halogen, a precursor or a large ligand, or was on Mo or a compound."], "this_network": {"fragments": 43, "steps": {"with a saddle": 65, "with an estimated top": 2, "dropped, since a fragment of theirs falls apart by itself": 1}, "layers": 11}, "how_steps_are_given": "Each functional's list is the reaction energy and the barrier (electronic, in eV), and log10 of the rate constant per second at 200, 300 and 400 °C. All are for the bare face, and count from reactants that lie apart, so crowding changes them. A rate is the constant times each reactant's coverage, and a landing's is for one site at its dose's pressure. The bonds and the prefactor are rev-vdW-DF2's, and the prefactor goes with the electronic barrier at 300 °C. The lists of fastest steps rank only scissions, chosen transfers and desorption, and not additions or most other reverse steps, which may be faster.", "cycle": {"simulation": "rev-vdW-DF2's at 500 °C", "outcome": "self-limited growth", "its last cycle's balance for each Ir atom, to two figures, without traces but with side reactions, which an endless supply of gas can make huge": "38 IrF6(g) + 1.4e+07 HCHO(g) → Ir(s) + 0.94 IrF5(g) + 36 IrF4(g) + 6.7 C2H4(g) + 9.5 CO2(g) + 0.67 C2H2(g) + 1.4e+07 CO(g) + 1.4e+07 H2(g) + 1.5 CH4(g) + 6.9 H2O(g) + 78 HF(g)", "route": "One closed route along that cycle's net flows, for one unit of Ir. Others run beside it, so its net reaction needn't be the balance.", "net": {"reaction": "IrF6(g) + 3 HCHO(g) → Ir(s) + 3 CO(g) + 6 HF(g)", "electronic energy, and free energy at 200, 300 and 400 °C with each gas at 1 bar, in eV": {"rev-vdW-DF2": [-4.75, -8.25, -8.95, -9.65], "r²SCAN+rVV10": [-4.52, -8.03, -8.72, -9.43], "optB88-vdW": [-4.49, -7.99, -8.69, -9.39], "RPBE": [-4.92, -8.42, -9.12, -9.82]}, "agreement": "The functionals agree on the sign at 300 °C, where they differ by up to 0.43 eV, or 5% of its mean size.", "by_other_methods": {"about": "Enthalpy at 298 K, partly from measurement. The gases and the solid's free atoms are in each method, in Gaussians, with rev-vdW-DF2's vibrations. The atoms condense by their elements' measured enthalpies of sublimation (CRC Handbook, 2000), and a compound forms from its elements in rev-vdW-DF2. It has no spin–orbit coupling, whose lowering of a heavy atom would put deposition further downhill. No rate or simulation uses it. Against the tabulated enthalpies of 12 reductions of gaseous halides and oxides by H₂, the mean absolute error was 0.46 eV (20% of the mean size) in ωB97M-V, 0.55 (23%) in ωB97M(2) and 0.35 (15%) in CCSD(T). So ωB97M-V missed our pass mark (0.5 eV and 15%). On the 26 reactions by which the slabs' methods were checked, the mean absolute error was 0.72 eV (21% of the mean size) in ωB97M-V, 0.85 (25%) in ωB97M(2) and 0.32 (9.4%) in CCSD(T). On the 3 that burn ligands, the mean absolute error was 1.68 eV (2.7% of the mean size) in ωB97M-V, 1.68 (2.7%) in ωB97M(2) and 0.32 (2.1%) in CCSD(T) (on the 1 that gave a value). No scored case had Rh or Ir.", "enthalpy_at_25_°C_eV": {"CCSD(T)": -7.95, "ωB97M-V": -7.4, "ωB97M(2)": -7.06}}}, "doses": [{"dose": "IrF6", "sum": "IrF6(g) → Ir(s) + 6 F*", "steps": [{"step": "IrF6(g) → IrF6*", "rev-vdW-DF2": [-2.34, 0.0, 3.7, 3.6, 3.6], "r²SCAN+rVV10": [-2.91, 0.0, 3.7, 3.6, 3.6], "optB88-vdW": [-2.52, 0.0, 3.7, 3.6, 3.6], "RPBE": [-1.21, 0.0, 3.7, 3.6, 3.6]}, {"step": "IrF6* → IrF5* + F*", "rev-vdW-DF2": [-0.72, 0.17, 10.6, 10.9, 11.2], "r²SCAN+rVV10": [-0.82, 0.16, 10.8, 11.1, 11.3], "optB88-vdW": [-0.66, 0.18, 10.5, 10.8, 11.1], "RPBE": [-0.29, 0.47, 7.4, 8.3, 8.9], "bonds_at_the_saddle": "Ir–F 2.58 Å", "log10_prefactor": 12.4}, {"step": "IrF5* → IrF4* + F*", "note": "In DFT further bonds parted beyond its top.", "rev-vdW-DF2": [-0.33, 0.43, 8.4, 9.2, 9.8], "r²SCAN+rVV10": [-0.21, 0.5, 7.7, 8.6, 9.3], "optB88-vdW": [-0.36, 0.43, 8.4, 9.2, 9.8], "RPBE": [-0.42, 0.43, 8.4, 9.2, 9.8], "bonds_at_the_saddle": "Ir–F 2.54 Å", "log10_prefactor": 13.0}, {"step": "IrF4* → IrF3* + F*", "rev-vdW-DF2": [-0.56, 0.3, 9.2, 9.8, 10.1], "r²SCAN+rVV10": [-0.58, 0.27, 9.5, 10.0, 10.4], "optB88-vdW": [-0.51, 0.33, 8.9, 9.5, 9.9], "RPBE": [-0.63, 0.32, 8.9, 9.5, 9.9], "bonds_at_the_saddle": "Ir–F 2.14 Å", "log10_prefactor": 12.4}, {"step": "IrF3* → IrF2* + F*", "rev-vdW-DF2": [0.24, 0.56, 7.6, 8.6, 9.3], "r²SCAN+rVV10": [0.44, 0.71, 5.9, 7.2, 8.2], "optB88-vdW": [0.26, 0.57, 7.5, 8.5, 9.3], "RPBE": [0.02, 0.43, 9.0, 9.8, 10.3], "bonds_at_the_saddle": "Ir–F 2.69 Å", "log10_prefactor": 13.5}, {"step": "IrF2* → IrF* + F*", "rev-vdW-DF2": [-0.33, 0.14, 10.7, 10.9, 11.1], "r²SCAN+rVV10": [-0.38, 0.14, 10.7, 11.0, 11.2], "optB88-vdW": [-0.32, 0.13, 10.8, 11.0, 11.2], "RPBE": [-0.25, 0.22, 9.9, 10.3, 10.6], "bonds_at_the_saddle": "Ir–F 2.04 Å", "log10_prefactor": 12.2}, {"step": "IrF* → Ir* + F*", "rev-vdW-DF2": [1.38, 1.38, -1.9, 0.6, 2.4], "r²SCAN+rVV10": [1.44, 1.44, -2.5, 0.1, 2.0], "optB88-vdW": [1.34, 1.34, -1.3, 1.3, 2.9], "RPBE": [1.51, 1.51, -3.3, -0.6, 1.4], "bonds_at_the_saddle": "Ir–F 2.14 Å", "log10_prefactor": 12.8}, {"step": "Ir* → Ir(s)", "reaction_energy_eV": {"rev-vdW-DF2": -1.83, "r²SCAN+rVV10": -1.93, "optB88-vdW": -1.73, "RPBE": -1.72}}]}, {"dose": "HCHO", "sum": "3 HCHO(g) + 6 F* → 3 CO(g) + 6 HF(g)", "steps": [{"step": "HCHO(g) → HCHO*", "times": "3", "rev-vdW-DF2": [-1.08, 0.0, 5.2, 5.1, 5.1], "r²SCAN+rVV10": [-1.33, 0.0, 5.2, 5.1, 5.1], "optB88-vdW": [-1.03, 0.0, 5.2, 5.1, 5.1], "RPBE": [-0.27, 0.0, 2.5, 2.3, 2.1]}, {"step": "HCHO* → HCO* + H*", "times": "3", "rev-vdW-DF2": [-0.62, 0.18, 11.6, 11.8, 12.0], "r²SCAN+rVV10": [-0.71, 0.21, 11.3, 11.6, 11.8], "optB88-vdW": [-0.61, 0.2, 11.4, 11.7, 11.9], "RPBE": [-0.69, 0.14, 12.0, 12.2, 12.3], "bonds_at_the_saddle": "C–H 1.15 Å", "log10_prefactor": 13.5}, {"step": "HCO* → CO* + H*", "times": "3", "rev-vdW-DF2": [-1.07, 0.51, 8.8, 9.6, 10.2], "r²SCAN+rVV10": [-1.16, 0.61, 7.7, 8.8, 9.5], "optB88-vdW": [-1.07, 0.5, 8.9, 9.7, 10.3], "RPBE": [-1.24, 0.36, 10.4, 10.9, 11.3], "bonds_at_the_saddle": "C–H 1.18 Å", "log10_prefactor": 14.1}, {"step": "CO* → CO(g)", "times": "3", "rev-vdW-DF2": [2.18, 2.18, -6.5, -2.7, 0.0], "r²SCAN+rVV10": [2.43, 2.43, -9.2, -4.8, -1.8], "optB88-vdW": [2.13, 2.13, -6.0, -2.3, 0.4], "RPBE": [1.8, 1.8, -2.5, 0.7, 2.9], "log10_prefactor": 16.5}, {"step": "F* + H* → HF*", "times": "6", "rev-vdW-DF2": [0.08, 0.58, 7.2, 8.2, 8.9], "r²SCAN+rVV10": [0.24, 0.68, 6.2, 7.3, 8.1], "optB88-vdW": [0.11, 0.63, 6.7, 7.8, 8.5], "RPBE": [-0.15, 0.62, 6.9, 7.9, 8.6], "bonds_at_the_saddle": "F–H 1.31 Å", "log10_prefactor": 13.3}, {"step": "HF* → HF(g)", "times": "6", "rev-vdW-DF2": [0.17, 0.17, 11.9, 12.1, 12.2], "r²SCAN+rVV10": [0.22, 0.22, 11.3, 11.6, 11.7], "optB88-vdW": [0.19, 0.19, 11.7, 11.9, 12.0], "RPBE": [0.03, 0.03, 13.0, 13.1, 13.1], "log10_prefactor": 13.5}]}]}, "competing_reactions": {"fastest_steps_of_each_reactant_and_ligand": {"IrF6*": [{"step": "IrF6* → IrF5* + F*", "values": "as above"}, {"step": "IrF6* + H* → IrF5* + HF*", "note": "Its top is the highest of several saddles.", "rev-vdW-DF2": [-0.64, 0.9, 3.7, 5.2, 6.3], "r²SCAN+rVV10": [-0.58, 1.02, 2.3, 4.1, 5.4], "optB88-vdW": [-0.56, 0.95, 3.1, 4.7, 5.9], "RPBE": [-0.44, 1.21, 0.3, 2.5, 4.0], "bonds_at_the_saddle": "Ir–F 2.13 Å, F–H 1.30 Å", "log10_prefactor": 13.1}, {"step": "IrF6* → IrF6(g)", "rev-vdW-DF2": [2.34, 2.34, -8.3, -4.1, -1.2], "r²SCAN+rVV10": [2.91, 2.91, -14.4, -9.1, -5.5], "optB88-vdW": [2.52, 2.52, -10.2, -5.7, -2.6], "RPBE": [1.21, 1.21, 3.7, 5.8, 7.3], "log10_prefactor": 16.5}], "HCHO*": [{"step": "HCHO* → HCO* + H*", "values": "as above"}, {"step": "HCHO* → HCHO(g)", "rev-vdW-DF2": [1.08, 1.08, 7.0, 8.8, 10.0], "r²SCAN+rVV10": [1.33, 1.33, 4.3, 6.6, 8.1], "optB88-vdW": [1.03, 1.03, 7.5, 9.2, 10.4], "RPBE": [0.27, 0.27, 13.0, 13.1, 13.1], "log10_prefactor": 18.3}, {"step": "HCHO* → CH2* + O*", "rev-vdW-DF2": [-0.17, 0.98, 3.4, 5.2, 6.4], "r²SCAN+rVV10": [-0.21, 1.03, 2.9, 4.8, 6.1], "optB88-vdW": [-0.15, 0.95, 3.8, 5.5, 6.6], "RPBE": [-0.14, 0.98, 3.5, 5.2, 6.4], "bonds_at_the_saddle": "C–O 2.16 Å", "log10_prefactor": 13.8}]}, "the_precursor_alone": {"about": "One dose and purge of the precursor on the clean face at 400 °C, in rev-vdW-DF2's simulation.", "gases_given_off_less_taken_up_per_nm2": {"IrF6(g)": -7.8, "IrF4(g)": 7.7, "IrF5(g)": 0.0058}, "left_on_each_nm2": {"F*": 16}, "one_of_its_routes": "IrF6(g) → IrF4(g) + 2 F*", "steps": [{"step": "IrF6(g) → IrF6*", "values": "as above"}, {"step": "IrF6* → IrF5* + F*", "values": "as above"}, {"step": "IrF5* → IrF4* + F*", "values": "as above"}, {"step": "IrF4* → IrF4(g)", "rev-vdW-DF2": [2.69, 2.69, -10.9, -6.0, -2.7], "r²SCAN+rVV10": [2.98, 2.98, -13.9, -8.6, -4.8], "optB88-vdW": [2.75, 2.75, -11.5, -6.6, -3.1], "RPBE": [1.31, 1.31, 3.8, 6.1, 7.7], "log10_prefactor": 17.6}]}, "by_thermodynamics": {"about": "Each reactant's most favourable overall reaction by itself or with the film, whatever its rate, among the calculated solids and this network's gases, by rev-vdW-DF2's free energy at 300 °C.", "IrF6": "none", "HCHO": {"reaction": "HCHO(g) → 1/2 CO2(g) + 1/2 CH4(g)", "electronic energy, and free energy at 200, 300 and 400 °C with each gas at 1 bar, in eV": {"rev-vdW-DF2": [-1.35, -1.21, -1.19, -1.17], "r²SCAN+rVV10": [-1.45, -1.31, -1.29, -1.28], "optB88-vdW": [-1.33, -1.19, -1.17, -1.15], "RPBE": [-1.36, -1.22, -1.21, -1.19]}, "agreement": "The functionals agree on the sign at 300 °C, where they differ by up to 0.12 eV, or 10% of its mean size."}}, "decomposition_in_the_gas": {"method": "Single points in Gaussian bases in our DFT code, on PBE0-D3(BJ) structures, for the single steps that a search with the learned potential OrbMol-v2 found likeliest. Saddles have transition-state theory's rates, and bonds that break without one a ceiling, from rejoining at every collision. The rates are for 10 Pa of the vapour in 100 Pa of N2, and are forward ones alone, so less is lost where the products rejoin. Surfaces, chains and routes of several steps aren't counted, and can be far faster. Against 5 measured rates of silanes' and aluminium alkyls' eliminations at high pressure, the rates were off by a mean factor of 18.1 in ωB97M-V, 19.8 in PBE0-D3(BJ) and 86.0 in r²SCAN-D4. As free-energy barriers, in ωB97M-V, 8 differences between them of over 0.2 eV (0.68 on average) were 29% off, and 100% had the right sign. So ωB97M-V missed our pass mark (tenfold, with differences under 50% off and 85% right in sign). No transition metal's rate was checked, nor the slowing at low pressure. These rates aren't in the simulation.", "IrF6": {"fastest_at_400_°C": "IrF6 → IrF5 + F", "log10 of a ceiling on the calculated channels' forward rate per second at 200, 300 and 400 °C": {"ωB97M-V": [-12.5, -7.4, -4.0], "PBE0-D3(BJ)": [-14.9, -9.2, -5.4], "r²SCAN-D4": [-21.1, -14.2, -9.4], "ωB97M(2)": [-13.8, -8.3, -4.7], "CCSD(T)": [-13.4, -8.0, -4.5]}}, "HCHO": {"fastest_at_400_°C": "HCHO → CO + H2", "log10 of the calculated channels' forward rate per second at 200, 300 and 400 °C": {"ωB97M-V": [-27.2, -20.6, -16.0], "PBE0-D3(BJ)": [-26.6, -20.1, -15.5], "r²SCAN-D4": [-25.1, -18.9, -14.5], "ωB97M(2)": [-28.1, -21.3, -16.5], "CCSD(T)": [-27.1, -20.5, -15.9]}}}}, "simulated_growth": {"about": "Simulated every 25 °C. Growth is the metal's atoms a nm² in the last cycle, and counts from 0.15. It's unlimited, as in chemical vapour deposition, if it's over 30 or if a dose of the precursor by itself still deposits over a quarter as much after 200 to 1,900 s of it, on the shared steps, which lack any traps or routes that this cycle's add. That deposit may then still be changing, by tenfold or more. What one reactant deposits otherwise is named at about that share, and etching is a net loss of the metal. Such rates assume an endless supply of gas. Self-limited growth needn't be saturated, since the cycle may clear the residues that stop a reactant by itself. A window is where growth is self-limited, the metal's share of the deposit is within 9 at.% of the film's, the precursor doesn't go on depositing with its residues, and no foreign solid is named. One is named only if it's favoured at the end of every dose (in unlimited growth, of the precursor's), among the elements and the incomplete set of compounds, nearly all binary, that were calculated. The face also has to hold over one atom a nm² of each of its foreign elements, even if only in whole ligands, so a solid may be favoured within a window too. Of several, the one that gains most for each of its atoms is named, though another may be more stable. Where the cycles swing, and no solid passes that test in all of them, one that passes it in over half of them is named. All four functionals put every checked deposition from a halide, a carbonyl or RuO4 too far uphill, by about half of its enthalpy's mean size, so a lack of growth, or etching, may be false even where they agree.", "doubt": "IrF4 leaves as fast as its vapour pressure in the model allows at 75 °C in r²SCAN+rVV10; 50 °C in optB88-vdW. That rate is an upper bound, and the pressure can be several powers of ten off, so any etching, onset or end of growth there is unsure. Up to 400 °C the film is etched as IrF4 in only some functionals (350 to 400 °C in RPBE), so that may be their error. Whether the film grows up to 400 °C in rev-vdW-DF2 is reversed if a metal atom can join or leave the film with one halogen, as at a kink.", "rev-vdW-DF2": {"outcomes": {"50 to 475 °C": "no growth of Ir", "500 to 525 °C": "self-limited growth", "550 to 625 °C": "self-limited growth, with solid C favoured", "650 °C": "etching, with solid C favoured"}, "°C": [100, 150, 200, 250, 300, 350, 400], "Ir in a cycle": [0, 0, 0, 0, 0, 0, 0.0088], "Ir from the precursor alone": [0, 0, 0, 0, 0, 0, 0], "at_400_°C_where_the_cycles_give_no_growth": {"left_on_each_nm2": {"C*": 0.12}, "most_limiting_step": "IrF* → Ir* + F*, in the dose and purge of IrF6. Its barrier on the bare face is 1.38 eV. Made ten times faster both ways, it raises the growth a few cycles later from 0.0088 to 0.068, the most of 36 tried that pile up no residue. Over the last 20 of 200 more cycles the mean growth is 0.068 with that haste, and 0.0088 without. It makes a bare adatom, which real growth may not need."}}, "r²SCAN+rVV10": {"outcomes": {"50 to 525 °C": "no growth of Ir", "550 to 575 °C": "self-limited growth", "600 °C": "no growth of Ir", "625 °C": "no growth of Ir, with solid C favoured", "650 °C": "etching, with solid C favoured"}, "°C": [100, 150, 200, 250, 300, 350, 400], "Ir in a cycle": [0, 0, 0, 0, 0, 0, 0], "Ir from the precursor alone": [0, 0, 0, 0, 0, 0, 0], "at_400_°C_where_the_cycles_give_no_growth": {"left_on_each_nm2": {"CO*": 3.3}, "most_limiting_step": "IrF* → Ir* + F*, in the dose and purge of IrF6. Its barrier on the bare face is 1.44 eV. Made ten times faster both ways, it raises the growth a few cycles later from 0.00095 to 0.0089, the most of 37 tried that pile up no residue. Over the last 20 of 200 more cycles the mean growth is 0.0089 with that haste, and 0.00095 without. It makes a bare adatom, which real growth may not need."}}, "optB88-vdW": {"outcomes": {"50 to 450 °C": "no growth of Ir", "475 to 525 °C": "self-limited growth", "550 to 600 °C": "self-limited growth, with solid C favoured", "625 to 650 °C": "etching, with solid C favoured"}, "°C": [100, 150, 200, 250, 300, 350, 400], "Ir in a cycle": [0, 0, 0, 0, 0, 0, 0.027], "Ir from the precursor alone": [0, 0, 0, 0, 0, 0, 0], "at_400_°C_where_the_cycles_give_no_growth": {"left_on_each_nm2": {"C*": 0.16}, "most_limiting_step": "IrF* → Ir* + F*, in the dose and purge of IrF6. Its barrier on the bare face is 1.34 eV. Made ten times faster both ways, it raises the growth a few cycles later from 0.027 to 0.17, the most of 30 tried that pile up no residue. Over the last 20 of 200 more cycles the mean growth is 0.17 with that haste, and 0.027 without. It makes a bare adatom, which real growth may not need."}}, "RPBE": {"outcomes": {"50 to 325 °C": "no growth of Ir", "350 to 475 °C": "etching", "500 to 575 °C": "etching, with solid C favoured", "600 to 650 °C": "etching"}, "°C": [100, 150, 200, 250, 300, 350, 400], "Ir in a cycle": [0, 0, 0, 0, -0.042, -0.66, -4.0], "Ir from the precursor alone": [0, 0, 0, 0, 0, -0.47, -4.4], "still_changing_in_the_last_cycle": "425 to 500 and 550 to 575 °C", "at_325_°C_where_the_cycles_give_no_growth": {"left_on_each_nm2": {}}}, "rev-vdW-DF2, if every adsorbate crowds every other": {"50 to 500 °C": "no growth of Ir", "525 to 550 °C": "no growth of Ir, with solid C favoured", "575 to 625 °C": "self-limited growth, with solid C favoured", "650 °C": "etching, with solid C favoured"}, "rev-vdW-DF2, if a metal atom can join or leave the film with one halogen, as at a kink": {"50 to 200 °C": "self-limited growth", "225 to 525 °C": "etching", "550 to 650 °C": "etching, with solid C favoured"}}, "one_simulated_cycle": {"about": "Cycle 3 of rev-vdW-DF2's simulation at 500 °C, on each nm². Only the largest amounts are given.", "doses": [{"dose": "IrF6", "gases_given_off_less_taken_up": {"IrF6(g)": -7.2, "IrF4(g)": 6.9, "IrF5(g)": 0.18, "F(g)": 0.0069}, "left_after_its_purge": {"F*": 15, "C2*": 0.27}}, {"dose": "HCHO", "gases_given_off_less_taken_up": {"HCHO(g)": -2700000, "CO(g)": 2700000, "H2(g)": 2700000, "HF(g)": 15, "CO2(g)": 1.8, "H2O(g)": 1.3, "C2H4(g)": 1.3}, "left_after_its_purge": {"C*": 0.55}}]}, "simulated_window_up_to_400_°C": {"rev-vdW-DF2": "none", "r²SCAN+rVV10": "none", "optB88-vdW": "none", "RPBE": "none", "agreement": "No functional has one.", "rev-vdW-DF2, if every adsorbate crowds every other": "none", "rev-vdW-DF2, if a metal atom can join or leave the film with one halogen, as at a kink": "50 to 200 °C", "solids_within_a_cycle": "At 500 °C rev-vdW-DF2 favours solid C after HCHO, by 0.54 eV an atom. The model keeps such atoms on top, for another dose to remove, so a real film may be less pure, or that solid."}}